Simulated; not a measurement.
{"formula": "LiPmTe2", "space_group": "R-3m", "property": "electric field gradients and quadrupole couplings", "method": {"name": "r²SCAN+rVV10", "program": "our DFT code", "known_error": "In our tests on 74 crystals, 83 quadrupole couplings of various elements lay typically 10% from the measured ones, and within 25% four times in five, though small ones can be far off."}, "notes": ["The gradients are for atoms at rest. Vzz is the tensor's principal value of largest size. A coupling is the size of eQVzz/h, for the isotope's tabulated quadrupole moment Q (Stone, IAEA, INDC(NDS)-0833, 2021).", "Spin–orbit coupling is left out, which can move the gradients at and beside Te. In our tests it moved some heavy elements' by next to nothing, and Bi's in Bi₂Se₃ by over half.", "Any hyperfine field from the 4f moments of Pm is left out.", "The remaining notes are on the crystal's structure and ground state.", "Pm is calculated as trivalent, with its 4f electrons held in the core, so their moment and levels are left out. Its PAW file is pslibrary's, regenerated with an added f projector that was set by agreement with VASP.", "Without spin–orbit coupling, a narrow gap in r²SCAN+rVV10 of a compound of Sb, Te, Hg or Tl can be too wide as well as too narrow.", "With spin–orbit coupling a gap in r²SCAN+rVV10 is usually too narrow, so it needn't be nearer the real one than the gap without.", "The ground state's values with spin–orbit coupling are our DFT code's without it, plus the changes that VASP finds in r²SCAN, since our DFT code can't add it with our PAW files that hold 4f electrons in the core."], "caution": "The crystal's structure or ground state is in some doubt; see the notes after the results.", "values": {"sites": {"Li": {"Vzz_1e21_V_per_m2": 0.009, "asymmetry": 0.0, "Vzz_axis": "along c", "isotope": "7Li", "quadrupole_coupling_size_MHz": 0.0091, "highest_NQR_line_MHz": 0.0045}, "Pm": {"Vzz_1e21_V_per_m2": null}, "Te": {"Vzz_1e21_V_per_m2": -0.29, "asymmetry": 0.0}}}, "structure": {"cell": {"a": 4.413, "c": 21.153}, "sites": [["Li", "3a", 0, 0, 0], ["Pm", "3b", 0, 0, 0.5], ["Te", "6c", 0, 0, 0.2535]], "relaxed_in": "r²SCAN+rVV10", "starting_structure": "a calculated one, made by putting other elements into a structure from the Materials Project or the Crystallography Open Database and relaxing it with the learned potential PET-OMat"}, "ground_state": {"method": "r²SCAN+rVV10", "program": "our DFT code", "energy_above_hull_meV_per_atom": 0, "magnetic_order_without_4f_moments": "none"}, "notes_on_the_results": {"notes": ["In 10²¹ V/m², Vzz comes out as −0.52 (asymmetry 0.00) at Pm. That isn't given as a value, since the 4f electrons are frozen as a round shell, which leaves out their own gradient.", "The remaining notes are on the crystal's structure and ground state.", "The ground state's band edges weren't searched for again with spin–orbit coupling, so its gap with that may be too wide."]}, "run_times": {"this_property": ["Our DFT code, r²SCAN+rVV10 single point with electric field gradients (4 atoms, 392 k-points): 10 s on 4 vCPUs (Intel Xeon)."]}}